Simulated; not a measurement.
{"formula": "BaSrSiSe4", "space_group": "P2_1/m", "property": "relaxed structure and formation energy", "method": {"name": "r²SCAN+rVV10", "program": "dft", "known_error": "On compounds with a large volume per atom in our tests, it missed measured formation enthalpies by 0.06 eV per atom and volumes by 1.7% on average. Its competing phases and elements may have used any of our builds. Put on one zero, their energies agreed within 0.13 meV per atom in nine of ten, but about one magnetic run in fifty ended in another state."}, "notes": ["A learned potential took the relaxation's first steps, and DFT finished it. No distortion of lower symmetry was looked for, except any that an order of spins or orbitals brings, so the crystal may be unstable against one.", "The hull is built from a list of measured and predicted phases of these elements, in the same method. Most of those were relaxed by a learned potential and then loosely by DFT, which in a few left the potential's cell as it was.", "A label such as Se1 counts that element's sites, in the structure's order.", "The gap in r²SCAN+rVV10 is typically 20 to 30% too narrow, by our tests."], "structure": {"cell": {"a": 6.883, "b": 6.969, "c": 8.866, "beta": 108.6}, "sites": [["Ba", "2e", 0.2097, 0.25, 0.0447], ["Sr", "2e", 0.2775, 0.25, 0.5715], ["Si", "2e", 0.789, 0.25, 0.2159], ["Se", "2e", 0.5838, 0.25, 0.3724], ["Se", "2e", 0.6375, 0.25, 0.9456], ["Se", "4f", -0.0025, 0.0045, 0.7187]], "relaxed_in": "r²SCAN+rVV10", "before_relaxation": {"source": "a calculated one, made by putting other elements into a structure from the Materials Project or the Crystallography Open Database and relaxing it with the learned potential PET-OMat", "space_group": "P2_1/m", "cell": {"a": 7.002, "b": 7.087, "c": 9.037, "beta": 106.64}, "sites": [["Ba", "2e", 0.2156, 0.25, 0.0438], ["Sr", "2e", 0.2557, 0.25, 0.5546], ["Si", "2e", 0.7854, 0.25, 0.2161], ["Se", "2e", 0.5765, 0.25, 0.3703], ["Se", "2e", 0.6467, 0.25, 0.9539], ["Se", "4f", 0.004, 0.003, 0.7222]]}}, "values": {"formation_energy_eV_per_atom": -1.649, "energy_above_hull_meV_per_atom": 29, "cohesive_energy_eV_per_atom": 4.48, "band_gap_eV": 2.6, "gap_is_direct": true, "least_direct_gap_eV": 2.6, "density_g_per_cm3": 4.69, "volume_Å3_per_atom": 28.79, "magnetic_order": "none", "dimensions_of_bonding": 3, "is_polar": false, "nearest_neighbours_Å": {"Si–Se": 2.26, "Sr–Se": 3.15, "Ba–Se": 3.21}, "neighbours": {"Ba": "9 Se at 3.21 to 3.75 Å and 1 Si at 3.67 Å", "Sr": "8 Se at 3.15 to 3.61 Å", "Si": "4 Se (2 at 2.26, 1 at 2.27 and 1 at 2.29 Å) [SiSe₄ tetrahedron, angles 104 to 118°]", "Se1": "1 Si at 2.27 Å, 3 Sr (1 at 3.15 and 2 at 3.61 Å) and 1 Ba at 3.21 Å", "Se2": "1 Si at 2.29 Å, 4 Ba (1 at 3.33, 2 at 3.63 and 1 at 3.75 Å) and 1 Sr at 3.45 Å", "Se3": "1 Si at 2.26 Å, 2 Sr at 3.15 and 3.20 Å and 2 Ba at 3.27 and 3.39 Å"}, "shortest_distances_of_other_pairs_Å": {"Sr–Si": 3.81}, "lowest_mixture_of_other_formulas": [{"formula": "Ba2SiSe4", "space_group": "P2_1/m", "share_of_atoms": 0.5, "formation_energy_eV_per_atom": -1.718, "structure_is_from": "the Materials Project"}, {"formula": "Sr2SiSe4", "space_group": "P2_1", "share_of_atoms": 0.5, "formation_energy_eV_per_atom": -1.618, "structure_is_from": "our own calculations"}], "energy_above_that_mixture_meV_per_atom": 19}, "notes_on_the_results": {"notes": ["Through its 9 Se, Ba shares faces with 2 Ba, 2 Sr and 1 Si, edges with 2 Ba, 2 Sr and 3 Si, and corners with 4 Ba and 5 Sr. Through its 8 Se, Sr shares faces with 2 Ba, edges with 2 Ba, 4 Sr and 3 Si, and corners with 5 Ba, 2 Sr and 2 Si. Through its 4 Se, Si shares a face with 1 Ba, edges with 3 Ba and 3 Sr, and corners with 2 Sr.", "The formation energy is relative to bcc Ba, fcc Sr (ferromagnetic in r²SCAN+rVV10, unlike the real metal; the moments lower that metal by about 8 meV per Sr atom), diamond Si and trigonal Se.", "The crystal lies 29 meV per atom above another structure of this formula, one from Alexandria in space group P2_1/m too but with its atoms arranged differently. That structure has a formation energy of −1.678 eV per atom and 28.9 Å³ per atom, and is listed with 14 atoms in its primitive cell. On its own mesh of k-points, that structure's gap is 2.7 eV in r²SCAN+rVV10.", "No moments survive from a start with parallel spins.", "The band gap is direct, at Γ."]}, "run_times": {"relaxation_and_ground_state": ["The learned potential PET-MAD, first guess at the structure, which DFT may not use (14 atoms): 11 s on 4 vCPUs (Intel Xeon).", "r²SCAN+rVV10 single point, 2 runs (14 atoms): 7 s (24 k-points, spin-polarised) and 7 s (96 k-points) on 16 vCPUs (AMD EPYC).", "r²SCAN+rVV10 relaxation (14 atoms, 24 k-points, 7 steps): 29 s on 4 vCPUs (Intel Xeon 6975P-C).", "r²SCAN+rVV10 single point with band energies, 2 runs (14 atoms, 24 k-points): 8 s (bands at 12 k-points) and 18 s (bands at 75 k-points) on 16 vCPUs.", "Together these used 13 vCPU-minutes."]}}